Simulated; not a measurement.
{"formula": "RbK4Pu3O12", "space_group": "Im-3m", "property": "relaxed structure and formation energy", "method": {"name": "r²SCAN", "program": "dft", "known_error": "On compounds of Pa to Cm in our tests, with or without rVV10, it missed over 50 measured formation enthalpies by 0.07 to 0.08 eV per atom and 147 volumes by 2.2% on average."}, "notes": ["A learned potential took the relaxation's first steps, and DFT finished it. No distortion of lower symmetry was looked for, except any that an order of spins or orbitals brings, so the crystal may be unstable against one.", "The values with spin–orbit coupling rest on a further run, with no atom moved and the spins started along c. All the others leave it out. With Pa to Cm we haven't tested the coupling's effect on the formation energy against measurement, and it can differ much between functionals and between programs.", "The hull is built from a list of measured and predicted phases of these elements, in the same method. Most of those were relaxed by a learned potential and then loosely by DFT, which in a few left the potential's cell as it was.", "In our tests the cohesive energies of Th to Cm missed by up to 1 eV per atom.", "The density takes Pu's mass number as 244.", "A label such as O1 counts that element's sites, in the structure's order.", "The formation energy is relative to bcc Rb, bcc K, distorted δ-Pu (not its usual form, antiferromagnetic in r²SCAN, unlike the real metal) and O₂ molecules.", "Our list of phases has no other structure of this formula, so none was compared.", "A partly filled 5f shell has several states in r²SCAN, and a calculation can end in one that is up to 0.1 eV per atom above the lowest, with another gap and another ranking of the magnetic orders.", "The moments on plutonium are the spins alone, without the orbital moment, which opposes the spin and is usually as large or larger. The real moments on plutonium, and their order, may be quite different, or they may vanish.", "Plutonium has no stable isotope, so this crystal is radioactive.", "Its two gaps alone don't show whether spin–orbit coupling has inverted the bands.", "With spin–orbit coupling a gap in r²SCAN is usually too narrow, unless the bands are inverted, so it needn't be nearer the real one than the gap without.", "r²SCAN can choose the wrong magnetic order, or give one to a crystal that really has none."], "structure": {"cell": {"a": 8.736}, "sites": [["Rb", "2a", 0, 0, 0], ["K", "8c", 0.25, 0.25, 0.25], ["Pu", "6b", 0, 0.5, 0.5], ["O", "12d", 0.25, 0, 0.5], ["O", "12e", 0.2919, 0, 0]], "relaxed_in": "r²SCAN", "before_relaxation": {"source": "a calculated one from the Alexandria database", "space_group": "Im-3m", "cell": {"a": 8.824}, "sites": [["Rb", "2a", 0, 0, 0], ["K", "8c", 0.25, 0.25, 0.25], ["Pu", "6b", 0, 0.5, 0.5], ["O", "12d", 0.25, 0, 0.5], ["O", "12e", 0.2906, 0, 0]]}}, "values": {"formation_energy_eV_per_atom": -2.447, "energy_above_hull_meV_per_atom": 29, "cohesive_energy_eV_per_atom": 4.84, "band_gap_eV": 0.33, "gap_is_direct": false, "least_direct_gap_eV": 0.61, "density_g_per_cm3": 5.81, "volume_Å3_per_atom": 16.67, "magnetic_order": "ferrimagnetic", "kind_of_order_is_decided_in_this_method": true, "net_moment_μB_per_formula_unit": 3.0, "formation_energy_with_spin_orbit_eV_per_atom": -2.514, "band_gap_with_spin_orbit_eV": 0.18, "dimensions_of_bonding": 3, "is_polar": false, "nearest_neighbours_Å": {"Pu–O": 1.82, "Rb–O": 2.55, "K–O": 3.09}, "neighbours": {"Rb": "6 O at 2.55 Å [RbO₆ octahedron]", "K": "12 O (6 at 3.09 and 6 at 3.11 Å) [KO₁₂ cuboctahedron]", "Pu": "6 O (2 at 1.82 and 4 at 2.18 Å, the nearest two 180° apart) [PuO₆ octahedron, uneven bonds]", "O1": "2 Pu at 2.18 Å (180° apart) and 4 K at 3.09 Å", "O2": "1 Pu at 1.82 Å, 1 Rb at 2.55 Å and 4 K at 3.11 Å"}, "shortest_distances_of_other_pairs_Å": {"Rb–K": 3.78, "K–Pu": 3.78}, "lowest_mixture_of_other_formulas": [{"formula": "K2Pu2O7", "space_group": "P-1", "share_of_atoms": 0.55, "formation_energy_eV_per_atom": -2.639, "structure_is_by_analogy": true}, {"formula": "RbK2PuO5", "space_group": "Immm", "share_of_atoms": 0.45, "formation_energy_eV_per_atom": -2.277, "structure_is_from": "Alexandria"}], "energy_above_that_mixture_meV_per_atom": 29}, "notes_on_the_results": {"notes": ["Through its 6 O, Pu shares corners with 4 Pu (Pu–O–Pu 180°). That count leaves out Rb and K.", "A distortion to a lower symmetry shifts atoms by up to 0.08 Å, which is averaged out in the structure that is given. Before that averaging, 1/3 of Pu has 6 O (2 at 1.82 and 4 at 2.11 Å) and 2/3 has 6 O (2 at 1.81, 2 at 2.18 and 2 at 2.26 Å).", "The band gap is indirect, from P to Γ. Both edges of the gap belong to the majority spin. The least direct gap within one spin lies at a point near k = (0.29, 0, 0). r²SCAN puts the filled 5f levels of plutonium too high and the empty ones too low, so the real gap may be much wider than r²SCAN's, as it was by 1.5 to 2 eV in our tests of three dioxides. Here k is in the reciprocal axes of the conventional cell."]}, "run_times": {"relaxation_and_ground_state": ["The learned potential PET-OMat, first guess at the structure, which DFT may not use (20 atoms): 9 s on 4 vCPUs (Intel Xeon).", "r²SCAN single point, 15 runs (20 atoms): from 14 s (3×3×3 k-mesh, spin-polarised) to 4.4 min (4×4×4 k-mesh, spin-polarised, light settings) on 4 vCPUs (Intel Xeon), summing to 15 min.", "r²SCAN single point, 30 runs (spin-polarised): from 17 s (20 atoms, 3×3×3 k-mesh) to 9.1 min (80 atoms, 32 k-points, light settings) on 16 vCPUs (Intel Xeon), summing to 40 min.", "r²SCAN relaxation, 6 runs (spin-polarised): from 42 s (20 atoms, 5×5×5 k-mesh, 4 steps) to 11 min (40 atoms, 75 k-points, 8 steps) on 16 vCPUs (Intel Xeon), summing to 29 min.", "r²SCAN single point with band energies, 3 runs (20 atoms, spin-polarised): from 16 s (32 k-points, bands at 12 k-points) to 37 s (5×5×5 k-mesh, bands at 21 k-points) on 16 vCPUs (Intel Xeon), summing to 90 s.", "r²SCAN+SOC single point with band energies, 2 runs (20 atoms, 32 k-points): 2.5 min (bands at 12 k-points) and 15 min (with a search for the band edges over many further k-points) on 16 vCPUs (Intel Xeon).", "Together these used 25 vCPU-hours."]}}